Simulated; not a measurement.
{"formula": "KAg2NbSe4", "space_group": "Ama2", "property": "effective masses", "method": {"name": "r²SCAN+rVV10 without spin–orbit coupling or phonons, as the bare bands' conductivity masses, averaged over each edge's carriers at 300 K", "program": "The DFT code and BoltzTraP2 26.3.1", "known_error": "In our tests against HSE06 with spin–orbit coupling, r²SCAN's mean masses were 8% off for the electrons of 12 semiconductors and 13% off for the holes of nine, which were mostly too light."}, "notes": ["A carrier's mass is the harmonic mean over directions.", "The distance to the next band is the least at one k-point, among the states within 0.1 eV of the edge.", "Coordinates of k are in the reciprocal axes of the conventional cell.", "The remaining notes are on the crystal's structure and ground state.", "r²SCAN+rVV10 puts Cu's and Ag's filled d levels too high, so such a compound's gap is typically 0.6 to 1.1 eV too narrow, and can close."], "caution": "Some of these results are doubtful; see the notes after them.", "values": {"electron_mass_mₑ": 1.6, "electron_masses_by_direction_mₑ": {"along a": 0.82, "along c": 1.7, "along b": 9.4}, "electron_density_of_states_mass_mₑ": 2.6, "effective_density_of_conduction_states_at_300_K_per_cm3": 1e+20, "conduction_bottom_at": "near k = (0, 0, 0.44)", "distance_to_the_next_conduction_band_eV": 0.05, "hole_mass_mₑ": 1.4, "hole_masses_by_direction_mₑ": {"along a": 0.73, "along c": 2.5, "along b": 2.6}, "hole_density_of_states_mass_mₑ": 2.6, "effective_density_of_valence_states_at_300_K_per_cm3": 1e+20, "valence_top_at": "zone-boundary point k = (0, 0.5, 0.5)", "distance_to_the_next_valence_band_eV": 0.07}, "structure": {"cell": {"a": 7.883, "b": 19.552, "c": 6.019}, "sites": [["K", "4b", 0.25, 0.1833, 0], ["Ag", "4a", 0, 0, 0.2817], ["Ag", "4b", 0.25, 0.3809, 0.2277], ["Nb", "4b", 0.25, 0.3839, 0.7269], ["Se", "4b", 0.25, 0.2802, 0.5107], ["Se", "4b", 0.25, 0.4875, 0.4903], ["Se", "8c", -0.0076, 0.3786, 0.9548]], "relaxed_in": "r²SCAN+rVV10", "starting_structure": "a calculated one from the Materials Project"}, "ground_state": {"method": "r²SCAN+rVV10", "program": "dft", "energy_above_hull_meV_per_atom": 21, "magnetic_order": "none"}, "notes_on_the_results": {"notes": ["HSE06 puts the valence top at zone-boundary point k = (0, 1, 0), so the holes' masses may differ from these."]}, "run_times": {"this_property": ["r²SCAN+rVV10 single point with band energies, 5 runs (16 atoms, 24 k-points): from 19 s (bands at 34 k-points) to 1.7 min (bands at 320 k-points) on 16 vCPUs (AMD EPYC), summing to 5.2 min.", "r²SCAN+rVV10 single point with band energies, 2 runs (16 atoms, 24 k-points): 22 s (bands at 1 k-point) and 28 s (bands at 7 k-points) on 4 vCPUs (AMD EPYC).", "BoltzTraP2, band interpolation and Boltzmann transport (16 atoms, 8 bands, 462 irreducible k-points): 17 s on 4 vCPUs (Intel Xeon).", "Together these used 88 vCPU-minutes."]}}